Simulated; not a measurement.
{"series": "A free film of wurtzite (P6₃mc) GaN with (0001) faces, in a 2×2 cell, at its crystal's own lattice, with 3 × (OH⁻ added on the polarisation's positive face and H⁺ added on its negative one) in the cell", "what_changes": "the thickness", "about": "These values are gathered from the members' own records, and the series may have further members that aren't given here. A pair of members is compared in the methods that have both. The methods disagree on it if two put it in opposite orders, each by more than any stated margin, and it's otherwise too close to tell if one is within that margin. Signs are counted likewise. A percentage is null where the mean size is within the margin. Agreement between methods doesn't show that they're right.", "quantities": [{"quantity": "the mean surface energy of its two faces, against free H2O at 0 K, in J/m²", "methods_and_checks": ["Single points, in VASP unless another code is named, on r²SCAN+rVV10 structures that the learned potential PET-MAD searched, at 0 K with static nuclei. One-shot HSE06 is HSE06's energy and levels on r²SCAN+rVV10's orbitals, without self-consistency. It hasn't been checked against measurements. A search with twice the effort, from another seed, found a lower form, by over 0.02 J/m², in 3 of 34 films with an ending or moved ions that keep their phase. The largest gain was 0.09 J/m², or 8% of their mean surface energy. The records give the forms so found, but a film with no such start may have missed as much."], "members": [{"member": "2 layers", "note": "A film that we count as having left this phase is 0.06 J/m² lower in r²SCAN+rVV10. Its polar shift is only rough, and can be off by up to 40% of the crystal's. It's taken from its middle cations' bonded anions alone, as the film is too thin or too rearranged for their whole cages.", "r²SCAN+rVV10": 0.293, "r²SCAN": 0.174, "PBEsol": 0.174, "LDA": 0.099, "one-shot HSE06": 0.209, "HSE06": 0.204}, {"member": "3 layers", "r²SCAN+rVV10": 0.303, "r²SCAN": 0.179, "PBEsol": 0.232, "LDA": 0.153, "one-shot HSE06": 0.282, "HSE06": 0.276}, {"member": "4 layers", "r²SCAN+rVV10": 0.314, "r²SCAN": 0.186, "PBEsol": 0.239, "LDA": 0.16, "one-shot HSE06": 0.289}, {"member": "6 layers", "r²SCAN+rVV10": 0.317, "r²SCAN": 0.188, "PBEsol": 0.24, "LDA": 0.161, "one-shot HSE06": 0.291}, {"member": "7 layers", "r²SCAN+rVV10": 0.319, "r²SCAN": 0.189, "PBEsol": 0.241, "LDA": 0.16, "one-shot HSE06": 0.292}, {"member": "10 layers", "r²SCAN+rVV10": 0.321, "r²SCAN": 0.191, "PBEsol": 0.243, "LDA": 0.162, "one-shot HSE06": 0.295}], "agreement": {"margin": 0.02, "all methods": {"on_each_member's_sign": {"agree": 6, "disagree": 0}, "on_each_pair's_order": {"agree": 0, "disagree": 0, "too_close_to_tell": 15}}, "r²SCAN against r²SCAN+rVV10": {"on_each_member's_sign": {"agree": 6, "disagree": 0}, "on_each_pair's_order": {"agree": 0, "disagree": 0, "too_close_to_tell": 15}, "mean_difference": -0.127, "mean_absolute_difference_as_percent_of_the_mean_size": 40.7, "mean_absolute_difference_in_changes_between_members_as_percent_of_their_mean_size": null}, "PBEsol against r²SCAN+rVV10": {"on_each_member's_sign": {"agree": 6, "disagree": 0}, "on_each_pair's_order": {"agree": 4, "disagree": 0, "too_close_to_tell": 11}, "mean_difference": -0.083, "mean_absolute_difference_as_percent_of_the_mean_size": 26.7, "mean_absolute_difference_in_changes_between_members_as_percent_of_their_mean_size": null}, "LDA against r²SCAN+rVV10": {"on_each_member's_sign": {"agree": 6, "disagree": 0}, "on_each_pair's_order": {"agree": 4, "disagree": 0, "too_close_to_tell": 11}, "mean_difference": -0.162, "mean_absolute_difference_as_percent_of_the_mean_size": 52.1, "mean_absolute_difference_in_changes_between_members_as_percent_of_their_mean_size": null}, "one-shot HSE06 against r²SCAN+rVV10": {"on_each_member's_sign": {"agree": 6, "disagree": 0}, "on_each_pair's_order": {"agree": 4, "disagree": 0, "too_close_to_tell": 11}, "mean_difference": -0.0348, "mean_absolute_difference_as_percent_of_the_mean_size": 11.2, "mean_absolute_difference_in_changes_between_members_as_percent_of_their_mean_size": null}, "HSE06 against r²SCAN+rVV10": {"on_each_member's_sign": {"agree": 2, "disagree": 0}, "on_each_pair's_order": {"agree": 0, "disagree": 0, "too_close_to_tell": 1}, "mean_difference": -0.058, "mean_absolute_difference_as_percent_of_the_mean_size": 19.5, "mean_absolute_difference_in_changes_between_members_as_percent_of_their_mean_size": null}}}, {"quantity": "the film's energy over the compound's usual crystal, against free H2O at 0 K, in meV per cation", "methods_and_checks": ["Single points, in VASP unless another code is named, on r²SCAN+rVV10 structures that the learned potential PET-MAD searched, at 0 K with static nuclei. One-shot HSE06 is HSE06's energy and levels on r²SCAN+rVV10's orbitals, without self-consistency. It hasn't been checked against measurements. A search with twice the effort, from another seed, found a lower form, by over 0.02 J/m², in 3 of 34 films with an ending or moved ions that keep their phase. The largest gain was 0.09 J/m², or 8% of their mean surface energy. The records give the forms so found, but a film with no such start may have missed as much."], "members": [{"member": "2 layers", "note": "A film that we count as having left this phase is 0.06 J/m² lower in r²SCAN+rVV10. Its polar shift is only rough, and can be off by up to 40% of the crystal's. It's taken from its middle cations' bonded anions alone, as the film is too thin or too rearranged for their whole cages.", "r²SCAN+rVV10": 160.4, "r²SCAN": 95.6, "PBEsol": 95.2, "LDA": 54.1, "one-shot HSE06": 114.7, "HSE06": 112.0}, {"member": "3 layers", "r²SCAN+rVV10": 110.8, "r²SCAN": 65.4, "PBEsol": 84.9, "LDA": 56.0, "one-shot HSE06": 103.0, "HSE06": 101.0}, {"member": "4 layers", "r²SCAN+rVV10": 86.0, "r²SCAN": 51.0, "PBEsol": 65.6, "LDA": 44.0, "one-shot HSE06": 79.2}, {"member": "6 layers", "r²SCAN+rVV10": 58.0, "r²SCAN": 34.3, "PBEsol": 43.9, "LDA": 29.4, "one-shot HSE06": 53.2}, {"member": "7 layers", "r²SCAN+rVV10": 50.0, "r²SCAN": 29.6, "PBEsol": 37.8, "LDA": 25.1, "one-shot HSE06": 45.7}, {"member": "10 layers", "r²SCAN+rVV10": 35.2, "r²SCAN": 20.9, "PBEsol": 26.6, "LDA": 17.8, "one-shot HSE06": 32.3}], "agreement": {"margin": 3.0, "all methods": {"on_each_member's_sign": {"agree": 6, "disagree": 0}, "on_each_pair's_order": {"agree": 14, "disagree": 0, "too_close_to_tell": 1}}, "r²SCAN against r²SCAN+rVV10": {"on_each_member's_sign": {"agree": 6, "disagree": 0}, "on_each_pair's_order": {"agree": 15, "disagree": 0}, "mean_difference": -33.9, "mean_absolute_difference_as_percent_of_the_mean_size": 40.7, "mean_absolute_difference_in_changes_between_members_as_percent_of_their_mean_size": 40.5}, "PBEsol against r²SCAN+rVV10": {"on_each_member's_sign": {"agree": 6, "disagree": 0}, "on_each_pair's_order": {"agree": 15, "disagree": 0}, "mean_difference": -24.4, "mean_absolute_difference_as_percent_of_the_mean_size": 29.3, "mean_absolute_difference_in_changes_between_members_as_percent_of_their_mean_size": 39.5}, "LDA against r²SCAN+rVV10": {"on_each_member's_sign": {"agree": 6, "disagree": 0}, "on_each_pair's_order": {"agree": 14, "disagree": 0, "too_close_to_tell": 1}, "mean_difference": -45.7, "mean_absolute_difference_as_percent_of_the_mean_size": 54.8, "mean_absolute_difference_in_changes_between_members_as_percent_of_their_mean_size": 65.5}, "one-shot HSE06 against r²SCAN+rVV10": {"on_each_member's_sign": {"agree": 6, "disagree": 0}, "on_each_pair's_order": {"agree": 15, "disagree": 0}, "mean_difference": -12.0, "mean_absolute_difference_as_percent_of_the_mean_size": 14.4, "mean_absolute_difference_in_changes_between_members_as_percent_of_their_mean_size": 27.1}, "HSE06 against r²SCAN+rVV10": {"on_each_member's_sign": {"agree": 2, "disagree": 0}, "on_each_pair's_order": {"agree": 1, "disagree": 0}, "mean_difference": -29.1, "mean_absolute_difference_as_percent_of_the_mean_size": 21.5, "mean_absolute_difference_in_changes_between_members_as_percent_of_their_mean_size": 77.8}}}, {"quantity": "the film's gap, in eV", "methods_and_checks": ["Single points, in VASP unless another code is named, on r²SCAN+rVV10 structures that the learned potential PET-MAD searched, at 0 K with static nuclei. One-shot HSE06 is HSE06's energy and levels on r²SCAN+rVV10's orbitals, without self-consistency. The crystals' ionisation energies in HSE06, one-shot or self-consistent, against 9 from photoemission on oxides and GaN: 7% off on average (our mark is 10%), and 3 are too large in size; the changes between them are 71% off (mark 50%), and 24 of 27 go the right way. This missed our marks. A search with twice the effort, from another seed, found a lower form, by over 0.02 J/m², in 3 of 34 films with an ending or moved ions that keep their phase. The largest gain was 0.09 J/m², or 8% of their mean surface energy. The records give the forms so found, but a film with no such start may have missed as much. With hydrogen on the faces, the levels depend on which of several nearly tied arrangements is lowest. In 33 of our first 94 watered films with several forms, those within 0.1 eV of each other differed by over 0.5 eV in the vacuum's step, and by up to 1.9 eV, or 30% of an ionisation energy. One-shot gaps are wider than self-consistent ones by 10% in TiO2, 32% in CeO2, and within 5% of them in our other compounds that had both."], "members": [{"member": "2 layers", "note": "A film that we count as having left this phase is 0.06 J/m² lower in r²SCAN+rVV10. Its polar shift is only rough, and can be off by up to 40% of the crystal's. It's taken from its middle cations' bonded anions alone, as the film is too thin or too rearranged for their whole cages.", "r²SCAN+rVV10": 2.43, "one-shot HSE06": 3.33, "HSE06": 3.29}, {"member": "3 layers", "r²SCAN+rVV10": 2.23, "one-shot HSE06": 3.11, "HSE06": 3.09}, {"member": "4 layers", "r²SCAN+rVV10": 2.3, "one-shot HSE06": 3.15}, {"member": "6 layers", "r²SCAN+rVV10": 2.24, "one-shot HSE06": 3.1}, {"member": "7 layers", "r²SCAN+rVV10": 2.2, "one-shot HSE06": 3.07}, {"member": "10 layers", "r²SCAN+rVV10": 2.02, "one-shot HSE06": 2.88}], "agreement": {"margin": 0.05, "all methods": {"on_each_member's_sign": {"agree": 6, "disagree": 0}, "on_each_pair's_order": {"agree": 10, "disagree": 0, "too_close_to_tell": 5}}, "one-shot HSE06 against r²SCAN+rVV10": {"on_each_member's_sign": {"agree": 6, "disagree": 0}, "on_each_pair's_order": {"agree": 10, "disagree": 0, "too_close_to_tell": 5}, "mean_difference": 0.87, "mean_absolute_difference_as_percent_of_the_mean_size": 38.9, "mean_absolute_difference_in_changes_between_members_as_percent_of_their_mean_size": 13.6}, "HSE06 against r²SCAN+rVV10": {"on_each_member's_sign": {"agree": 2, "disagree": 0}, "on_each_pair's_order": {"agree": 1, "disagree": 0}, "mean_difference": 0.86, "mean_absolute_difference_as_percent_of_the_mean_size": 36.9, "mean_absolute_difference_in_changes_between_members_as_percent_of_their_mean_size": 0.0}}}, {"quantity": "the crystal's ionisation energy through the film's faces, as their mean, in eV", "methods_and_checks": ["Single points, in VASP unless another code is named, on r²SCAN+rVV10 structures that the learned potential PET-MAD searched, at 0 K with static nuclei. One-shot HSE06 is HSE06's energy and levels on r²SCAN+rVV10's orbitals, without self-consistency. The crystals' ionisation energies in HSE06, one-shot or self-consistent, against 9 from photoemission on oxides and GaN: 7% off on average (our mark is 10%), and 3 are too large in size; the changes between them are 71% off (mark 50%), and 24 of 27 go the right way. This missed our marks. A search with twice the effort, from another seed, found a lower form, by over 0.02 J/m², in 3 of 34 films with an ending or moved ions that keep their phase. The largest gain was 0.09 J/m², or 8% of their mean surface energy. The records give the forms so found, but a film with no such start may have missed as much. With hydrogen on the faces, the levels depend on which of several nearly tied arrangements is lowest. In 33 of our first 94 watered films with several forms, those within 0.1 eV of each other differed by over 0.5 eV in the vacuum's step, and by up to 1.9 eV, or 30% of an ionisation energy. One-shot gaps are wider than self-consistent ones by 10% in TiO2, 32% in CeO2, and within 5% of them in our other compounds that had both."], "members": [{"member": "2 layers", "note": "A film that we count as having left this phase is 0.06 J/m² lower in r²SCAN+rVV10. Its polar shift is only rough, and can be off by up to 40% of the crystal's. It's taken from its middle cations' bonded anions alone, as the film is too thin or too rearranged for their whole cages.", "r²SCAN+rVV10": 5.64, "one-shot HSE06": 6.19, "HSE06": 6.17}, {"member": "3 layers", "r²SCAN+rVV10": 4.63, "one-shot HSE06": 5.18, "HSE06": 5.1}, {"member": "4 layers", "r²SCAN+rVV10": 4.68, "one-shot HSE06": 5.22}, {"member": "6 layers", "r²SCAN+rVV10": 4.7, "one-shot HSE06": 5.25}, {"member": "7 layers", "r²SCAN+rVV10": 4.71, "one-shot HSE06": 5.26}, {"member": "10 layers", "r²SCAN+rVV10": 4.71, "one-shot HSE06": 5.26}], "agreement": {"margin": 0.05, "all methods": {"on_each_member's_sign": {"agree": 6, "disagree": 0}, "on_each_pair's_order": {"agree": 8, "disagree": 0, "too_close_to_tell": 7}}, "one-shot HSE06 against r²SCAN+rVV10": {"on_each_member's_sign": {"agree": 6, "disagree": 0}, "on_each_pair's_order": {"agree": 8, "disagree": 0, "too_close_to_tell": 7}, "mean_difference": 0.548, "mean_absolute_difference_as_percent_of_the_mean_size": 11.3, "mean_absolute_difference_in_changes_between_members_as_percent_of_their_mean_size": 1.0}, "HSE06 against r²SCAN+rVV10": {"on_each_member's_sign": {"agree": 2, "disagree": 0}, "on_each_pair's_order": {"agree": 1, "disagree": 0}, "mean_difference": 0.5, "mean_absolute_difference_as_percent_of_the_mean_size": 9.7, "mean_absolute_difference_in_changes_between_members_as_percent_of_their_mean_size": 5.9}}}, {"quantity": "the mean surface stress, in N/m", "methods_and_checks": ["Single points, in VASP unless another code is named, on r²SCAN+rVV10 structures that the learned potential PET-MAD searched, at 0 K with static nuclei. One-shot HSE06 is HSE06's energy and levels on r²SCAN+rVV10's orbitals, without self-consistency. It hasn't been checked against measurements. A search with twice the effort, from another seed, found a lower form, by over 0.02 J/m², in 3 of 34 films with an ending or moved ions that keep their phase. The largest gain was 0.09 J/m², or 8% of their mean surface energy. The records give the forms so found, but a film with no such start may have missed as much."], "members": [{"member": "2 layers", "note": "A film that we count as having left this phase is 0.06 J/m² lower in r²SCAN+rVV10. Its polar shift is only rough, and can be off by up to 40% of the crystal's. It's taken from its middle cations' bonded anions alone, as the film is too thin or too rearranged for their whole cages.", "r²SCAN+rVV10": 0.5}, {"member": "3 layers", "r²SCAN+rVV10": 1.58}, {"member": "4 layers", "r²SCAN+rVV10": 1.6}, {"member": "6 layers", "r²SCAN+rVV10": 1.61}, {"member": "7 layers", "r²SCAN+rVV10": 1.63}, {"member": "10 layers", "r²SCAN+rVV10": 1.69}]}, {"quantity": "the vacuum's level beside the polarisation's negative face, over that beside its positive one, in eV", "methods_and_checks": ["Single points, in VASP unless another code is named, on r²SCAN+rVV10 structures that the learned potential PET-MAD searched, at 0 K with static nuclei. One-shot HSE06 is HSE06's energy and levels on r²SCAN+rVV10's orbitals, without self-consistency. It hasn't been checked against measurements. A search with twice the effort, from another seed, found a lower form, by over 0.02 J/m², in 3 of 34 films with an ending or moved ions that keep their phase. The largest gain was 0.09 J/m², or 8% of their mean surface energy. The records give the forms so found, but a film with no such start may have missed as much. With hydrogen on the faces, the levels depend on which of several nearly tied arrangements is lowest. In 33 of our first 94 watered films with several forms, those within 0.1 eV of each other differed by over 0.5 eV in the vacuum's step, and by up to 1.9 eV, or 30% of an ionisation energy."], "members": [{"member": "2 layers", "note": "A film that we count as having left this phase is 0.06 J/m² lower in r²SCAN+rVV10. Its polar shift is only rough, and can be off by up to 40% of the crystal's. It's taken from its middle cations' bonded anions alone, as the film is too thin or too rearranged for their whole cages.", "r²SCAN+rVV10": -2.33, "r²SCAN": -2.35, "PBEsol": -2.29, "LDA": -2.32}, {"member": "3 layers", "r²SCAN+rVV10": -0.63, "r²SCAN": -0.64, "PBEsol": -0.63, "LDA": -0.64}, {"member": "4 layers", "r²SCAN+rVV10": -0.69, "r²SCAN": -0.7, "PBEsol": -0.69, "LDA": -0.69}, {"member": "6 layers", "r²SCAN+rVV10": -0.86, "r²SCAN": -0.88, "PBEsol": -0.85, "LDA": -0.85}, {"member": "7 layers", "r²SCAN+rVV10": -0.96, "r²SCAN": -0.97, "PBEsol": -0.94, "LDA": -0.94}, {"member": "10 layers", "r²SCAN+rVV10": -1.24, "r²SCAN": -1.25, "PBEsol": -1.21, "LDA": -1.19}], "agreement": {"margin": 0.05, "all methods": {"on_each_member's_sign": {"agree": 6, "disagree": 0}, "on_each_pair's_order": {"agree": 14, "disagree": 0, "too_close_to_tell": 1}}, "r²SCAN against r²SCAN+rVV10": {"on_each_member's_sign": {"agree": 6, "disagree": 0}, "on_each_pair's_order": {"agree": 15, "disagree": 0}, "mean_difference": -0.0133, "mean_absolute_difference_as_percent_of_the_mean_size": 1.2, "mean_absolute_difference_in_changes_between_members_as_percent_of_their_mean_size": 0.8}, "PBEsol against r²SCAN+rVV10": {"on_each_member's_sign": {"agree": 6, "disagree": 0}, "on_each_pair's_order": {"agree": 15, "disagree": 0}, "mean_difference": 0.0167, "mean_absolute_difference_as_percent_of_the_mean_size": 1.5, "mean_absolute_difference_in_changes_between_members_as_percent_of_their_mean_size": 2.9}, "LDA against r²SCAN+rVV10": {"on_each_member's_sign": {"agree": 6, "disagree": 0}, "on_each_pair's_order": {"agree": 14, "disagree": 0, "too_close_to_tell": 1}, "mean_difference": 0.0133, "mean_absolute_difference_as_percent_of_the_mean_size": 1.5, "mean_absolute_difference_in_changes_between_members_as_percent_of_their_mean_size": 3.5}}}, {"quantity": "the polar shift in the film's middle, as a percentage of the crystal's", "methods_and_checks": ["Single points, in VASP unless another code is named, on r²SCAN+rVV10 structures that the learned potential PET-MAD searched, at 0 K with static nuclei. One-shot HSE06 is HSE06's energy and levels on r²SCAN+rVV10's orbitals, without self-consistency. It hasn't been checked against measurements. A search with twice the effort, from another seed, found a lower form, by over 0.02 J/m², in 3 of 34 films with an ending or moved ions that keep their phase. The largest gain was 0.09 J/m², or 8% of their mean surface energy. The records give the forms so found, but a film with no such start may have missed as much. With hydrogen on the faces, the levels depend on which of several nearly tied arrangements is lowest. In 33 of our first 94 watered films with several forms, those within 0.1 eV of each other differed by over 0.5 eV in the vacuum's step, and by up to 1.9 eV, or 30% of an ionisation energy."], "members": [{"member": "2 layers", "note": "A film that we count as having left this phase is 0.06 J/m² lower in r²SCAN+rVV10. Its polar shift is only rough, and can be off by up to 40% of the crystal's. It's taken from its middle cations' bonded anions alone, as the film is too thin or too rearranged for their whole cages."}, {"member": "3 layers"}, {"member": "4 layers", "r²SCAN+rVV10": 101.0}, {"member": "6 layers", "r²SCAN+rVV10": 101.0}, {"member": "7 layers", "r²SCAN+rVV10": 101.0}, {"member": "10 layers", "r²SCAN+rVV10": 101.0}]}, {"quantity": "the energy of the change from the bare film, against free H2O at 0 K, in eV for each pair of charges", "methods_and_checks": ["Single points, in VASP unless another code is named, on r²SCAN+rVV10 structures that the learned potential PET-MAD searched, at 0 K with static nuclei. One-shot HSE06 is HSE06's energy and levels on r²SCAN+rVV10's orbitals, without self-consistency. It hasn't been checked against measurements. A search with twice the effort, from another seed, found a lower form, by over 0.02 J/m², in 3 of 34 films with an ending or moved ions that keep their phase. The largest gain was 0.09 J/m², or 8% of their mean surface energy. The records give the forms so found, but a film with no such start may have missed as much."], "members": [{"member": "6 layers", "r²SCAN+rVV10": -4.662, "r²SCAN": -4.545, "PBEsol": -4.157, "LDA": -4.476}, {"member": "7 layers", "r²SCAN+rVV10": -4.699, "r²SCAN": -4.584, "PBEsol": -4.194, "LDA": -4.508}, {"member": "10 layers", "r²SCAN+rVV10": -4.744, "r²SCAN": -4.628, "PBEsol": -4.236, "LDA": -4.556}], "agreement": {"margin": 0.03, "all methods": {"on_each_member's_sign": {"agree": 3, "disagree": 0}, "on_each_pair's_order": {"agree": 3, "disagree": 0}}, "r²SCAN against r²SCAN+rVV10": {"on_each_member's_sign": {"agree": 3, "disagree": 0}, "on_each_pair's_order": {"agree": 3, "disagree": 0}, "mean_difference": 0.116, "mean_absolute_difference_as_percent_of_the_mean_size": 2.5, "mean_absolute_difference_in_changes_between_members_as_percent_of_their_mean_size": 2.4}, "PBEsol against r²SCAN+rVV10": {"on_each_member's_sign": {"agree": 3, "disagree": 0}, "on_each_pair's_order": {"agree": 3, "disagree": 0}, "mean_difference": 0.506, "mean_absolute_difference_as_percent_of_the_mean_size": 10.8, "mean_absolute_difference_in_changes_between_members_as_percent_of_their_mean_size": 3.7}, "LDA against r²SCAN+rVV10": {"on_each_member's_sign": {"agree": 3, "disagree": 0}, "on_each_pair's_order": {"agree": 3, "disagree": 0}, "mean_difference": 0.188, "mean_absolute_difference_as_percent_of_the_mean_size": 4.0, "mean_absolute_difference_in_changes_between_members_as_percent_of_their_mean_size": 6.1}}}]}